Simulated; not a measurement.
{"formula": "SrAg2Ga2", "space_group": "I4/mmm", "property": "electric field gradients and quadrupole couplings", "method": {"name": "r²SCAN", "program": "dft", "known_error": "In our tests on 74 crystals, 83 quadrupole couplings of various elements lay typically 10% from the measured ones, and within 25% four times in five, though small ones can be far off."}, "notes": ["The gradients are for atoms at rest. Vzz is the tensor's principal value of largest size. A coupling is the size of eQVzz/h, for the isotope's tabulated quadrupole moment Q (Stone, IAEA, INDC(NDS)-0833, 2021).", "The remaining notes are on the crystal's structure and ground state.", "Another structure of this formula, one from OQMD in space group I4/mmm too but with its atoms arranged differently, lies 73 meV per atom below the crystal."], "caution": "Some of these results are doubtful; see the notes after them.", "structure": {"cell": {"a": 4.44, "c": 11.263}, "sites": [["Sr", "2a", 0, 0, 0], ["Ag", "4e", 0, 0, 0.3764], ["Ga", "4d", 0, 0.5, 0.25]], "relaxed_in": "r²SCAN", "starting_structure": "a calculated one from the Open Quantum Materials Database"}, "values": {"sites": {"Sr": {"Vzz_1e21_V_per_m2": 2.58, "asymmetry": 0.0, "isotope": "87Sr", "quadrupole_coupling_size_MHz": 19.1, "highest_NQR_line_MHz": 3.18}, "Ag": {"Vzz_1e21_V_per_m2": -0.56, "asymmetry": 0.0}, "Ga": {"Vzz_1e21_V_per_m2": -3.87, "asymmetry": 0.0, "Vzz_axis": "along c", "isotope": "69Ga", "quadrupole_coupling_size_MHz": 16.0, "highest_NQR_line_MHz": 8.0}}}, "ground_state": {"method": "r²SCAN", "program": "dft", "energy_above_hull_meV_per_atom": 96, "magnetic_order": "none"}, "notes_on_the_results": {"notes": ["By Löwdin's projections, Ga's p orbital along the axis of Vzz holds 0.91 electrons, and the two across it 0.70 each on average. These counts move charge from anions to cations, so they compare only between sites with like neighbours, and to about 0.03 electron. In our tests such counts followed large changes of a gradient, but not always those of about 10%.", "At Sr and Ag, a coarser mesh of k-points may change the gradient by up to a quarter, or by 0.04 × 10²¹ V/m² where it is small."]}, "run_times": {"this_property": ["r²SCAN single point with electric field gradients (5 atoms, 4,000 k-points): 12 s on 16 vCPUs (Intel Xeon).", "r²SCAN single point with electric field gradients (5 atoms, 1,600 k-points): 26 s on 4 vCPUs (Intel Xeon).", "r²SCAN single point (5 atoms, 864 k-points): 16 s on 4 vCPUs (Intel Xeon).", "Together these used 6.0 vCPU-minutes."]}}